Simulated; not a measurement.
{"film": "amorphous silicon oxycarbide with 9% C and no H", "guest": "Mg", "charge": "0", "method": "Plane-wave PAW DFT in our DFT code, at Γ, in fixed periodic cells with one added atom of the guest. Many starts were proposed by a learned potential, and r²SCAN found every structure here, with a cutoff of 330 eV, coarse grids and a held total spin. Energies are single points at those structures, with a free spin and the program's search for lower electronic states, in r²SCAN, r²SCAN+rVV10 and PBEsol at 570 eV, and in HSE06 and DD-PBE0 at 510 eV. (The cutoffs are smooth, and the program's warnings quote their upper ends, 10% higher.) Another method may prefer another site, spin or path than r²SCAN's. DD-PBE0 is PBE0 with 1/ε∞ of exact exchange, here 0.39. A full shell with a wide gap was tested for a magnetic state only in r²SCAN. There is no spin–orbit coupling, and no thermal or zero-point term. A cell's highest filled and lowest empty Kohn–Sham levels are given where they lie at the guest, shifted for its images, which can put them outside the gap.", "cells": "The film is modelled by 5 periodic cells, with no surface, which were chosen from 12 for a low energy and a wide gap. Each was built from chosen groups, with no dangling bond, by Wooten, Winer and Weaire's bond switching on our own rough springs, at a chosen 2.3 g/cm³, so its chemistry is assumed, and a deposited film has more defects. The learned potential PET-MAD-S 1.6 then relaxed each, with or without a brief anneal, and kept whichever of 50 or more local disturbances lowered it, and r²SCAN+rVV10 relaxed it to zero stress. This record uses 3 of them.", "check_against_measurements": "This film and charge haven't been checked. In the method's main check, which it missed, singly charged ions' barriers in SiO₂ and As₂Se₃ were about a quarter too low. Six looser comparisons were from 56% too low to 31% too high, and four disputed or doubtful measurements were missed by factors of 2 to 9.", "known_errors": "Cells' barriers scatter by a median 21% of their mean. A missed chain leaves a barrier too high, and a missed site too low. Searched twice as hard from another seed, 11 barriers under 2.8 eV moved by a mean of 7% (37% at worst). Higher ones are usually too high: 11 moved by a mean of 12% (39% at worst), mostly downwards. The RPA, at r²SCAN's structures, differed from 113 full shells' barriers by a mean of 4%, and VASP's r²SCAN from 14 barriers by 1%. In cells four times as large, 9 barriers at charge +1 moved by a mean of 1.4%, and 3 other saddles weren't found again. Real films have rarer and deeper traps, and other defects, than a few small cells do.", "film_alone": {"atoms_in_a_cell": {"Si": 42, "C": 10, "O": 64}, "density_g_per_cm3": 2.38, "r²SCAN_permittivity_at_Γ_as_a_median_of_three_cells": {"static": 4.67, "optical": 2.57}, "gap_at_Γ_eV": {"r²SCAN": 5.34, "r²SCAN+rVV10": 5.29, "PBEsol": 4.69, "HSE06": 6.15, "DD-PBE0": 8.11}}, "definitions": "A cell's barrier is the highest top on the lowest chain of hops found that takes the guest from its lowest site to a site at least 10 Å away, and counts from the lowest site. The search, in r²SCAN, pulled the guest from the low sites in many directions, ran elastic bands between some of them, converged the saddles that mattered, and relaxed to both sides of each. The other methods were run only at the first site and r²SCAN's one or two highest tops, so they can miss their own highest. It's that atom's own barrier, with no field and no other defect. The charge is the whole cell's, and the barrier has no correction for its images. The film's strain energy is that of its atoms as they stand, with the guest taken away, over the untouched film. Its lasting change compares the last site with the first, each emptied and relaxed. Two of the film's atoms count as bonded up to 0.33 Å over their covalent radii's sum, unless both are Si, Ge, B or P and they share two or more N, O or C neighbours. A bond is listed as broken or made only if their distance also changes by over 0.5 Å, and a metal's contacts with metals, Si or Ge aren't listed.", "this_charge's_mean_energy_over_the_stablest_at_mid-gap_eV": {"r²SCAN": 0.0, "HSE06": 0.0}, "mean_barrier_eV": {"r²SCAN": 2.96, "r²SCAN+rVV10": 2.94, "PBEsol": 2.72, "HSE06": 2.95, "DD-PBE0": 3.09}, "methods_spread_percent_of_r²SCAN's": 12, "methods_agree_on_the_cells'_order": false, "rates": {"about": "log₁₀ of the rate a second of such a move, from each method's mean barrier, with an assumed prefactor of 10¹³ a second, no field, and the film and the charge unchanged. An error of 0.2 eV is 1.5 powers of ten at 400 °C.", "100 °C": {"r²SCAN": -27.0, "r²SCAN+rVV10": -26.7, "PBEsol": -23.7, "HSE06": -26.8, "DD-PBE0": -28.7, "r²SCAN's_slowest_and_fastest_cells": [-29.3, -23.9]}, "400 °C": {"r²SCAN": -9.2, "r²SCAN+rVV10": -9.0, "PBEsol": -7.4, "HSE06": -9.1, "DD-PBE0": -10.1, "r²SCAN's_slowest_and_fastest_cells": [-10.4, -7.5]}}, "by_cell": {"cell 1": {"search": "5 paths that a learned potential proposed, 772 pulls (101 of them drawing together atoms of the film that had lost a bond) and 71 bands met 179 sites and 53 converged saddles, in 23,570 force calls, of which the last 7,527 gained little or nothing.", "barrier_eV": {"r²SCAN": 3.13, "r²SCAN+rVV10": 3.12, "PBEsol": 2.82, "HSE06": 3.23, "DD-PBE0": 3.41}, "r²SCAN": {"lowest_site": {"film's_bonds_changed": {"broken": {"Si–O": 2}, "made": {"Si–Si": 1}}, "neighbours_Å": "O 1.82, O 1.83, O 2.02", "guest's_Bader_charge_e": 1.77, "cell's_moment_μB": 0, "film's_strain_energy_eV": 7.48, "atoms_within_3.6_Å_of_the_guest_xyz": "O 1.47 0.32 1.02; O -1.27 -0.85 1.00; O -1.22 1.01 -1.25; Si -1.66 2.47 -0.49; O -0.24 3.02 0.04; Si 2.01 -0.05 2.46; Si -2.02 -0.84 2.39; Si -2.11 0.25 -2.44; O -2.48 1.95 0.79"}, "highest_top": {"distance_from_the_lowest_site_Å": 3.1, "film's_bonds_changed_since_then": "none", "neighbours_Å": "O 1.87, O 1.99, O 2.19, O 2.20, O 2.32", "guest's_Bader_charge_e": 1.77, "cell's_moment_μB": 0, "film's_strain_energy_eV": 9.24, "atoms_within_3.6_Å_of_the_guest_xyz": "O 1.09 0.85 1.26; O -0.70 1.21 -1.41; O -1.89 0.87 0.70; O -0.83 -1.42 1.46; O -1.60 -1.45 -0.84; Si -1.62 -0.01 2.15; Si -1.11 -2.55 0.33; Si -2.15 1.71 -0.68; Si 0.50 0.96 2.72; Si 0.44 2.13 -2.15; O 1.28 2.85 -0.99; O 0.15 -3.36 -0.31; O 1.25 1.16 -3.11"}, "hops": [{"top_eV": 3.13, "neighbours_at_the_top_Å": "O 1.87, O 1.99, O 2.19, O 2.20, O 2.32", "next_site_eV": 2.19, "neighbours_there_Å": "O 1.84, O 1.99, O 2.11, O 2.11, O 2.16", "guest_moves_Å": 3.3, "film's_largest_move_Å": 1.4, "lesser_sites_passed": 3}, {"top_eV": 3.06, "neighbours_at_the_top_Å": "O 1.81, O 2.00, O 2.38", "next_site_eV": 1.24, "neighbours_there_Å": "O 2.03, O 2.07, O 2.07, C 2.10, O 2.46", "guest_moves_Å": 2.7, "film's_largest_move_Å": 2.5, "lesser_sites_passed": 3}, {"top_eV": 3.07, "neighbours_at_the_top_Å": "O 1.84, O 2.03, O 2.04, O 2.14", "next_site_eV": 1.93, "neighbours_there_Å": "O 1.83, O 1.96, O 1.97", "guest_moves_Å": 3.8, "film's_largest_move_Å": 2.2, "lesser_sites_passed": 4}, {"top_eV": 2.73, "neighbours_at_the_top_Å": "O 1.82, O 2.15, O 2.18, Si 2.47, O 2.59", "next_site_eV": 1.73, "neighbours_there_Å": "O 1.88, O 2.07, O 2.20, Si 2.55", "guest_moves_Å": 2.7, "film's_largest_move_Å": 1.3, "lesser_sites_passed": 1}, {"top_eV": 3.04, "neighbours_at_the_top_Å": "O 2.09, O 2.38, O 2.58", "next_site_eV": 1.87, "neighbours_there_Å": "O 1.98, O 2.05, O 2.12, Si 2.47", "guest_moves_Å": 7.7, "film's_largest_move_Å": 1.5, "lesser_sites_passed": 4}, {"top_eV": 2.96, "neighbours_at_the_top_Å": "O 1.93, O 2.00, O 2.46, Si 2.50, C 2.58, O 2.65", "next_site_eV": 2.07, "neighbours_there_Å": "O 1.80, O 1.93, O 2.01, O 2.08", "guest_moves_Å": 4.5, "film's_largest_move_Å": 1.9, "lesser_sites_passed": 2}], "film's_bonds_changed_at_the_end": {"broken": {"Si–Si": 1, "Si–O": 1}, "made": {"Si–O": 2, "Si–Si": 1}}, "lasting_change_in_the_film_eV": 0.0}}, "cell 2": {"search": "5 paths that a learned potential proposed, 160 pulls (17 of them drawing together atoms of the film that had lost a bond) and 17 bands met 95 sites and 30 converged saddles, in 8,108 force calls, of which the last 3,888 gained little or nothing.", "barrier_eV": {"r²SCAN": 2.73, "r²SCAN+rVV10": 2.67, "PBEsol": 2.45, "HSE06": 2.58, "DD-PBE0": 2.65}, "r²SCAN": {"lowest_site": {"film's_bonds_changed": {"broken": {"Si–C": 1, "Si–O": 1}}, "neighbours_Å": "O 1.85, O 2.03, O 2.15, C 2.23, O 2.38", "guest's_Bader_charge_e": 1.74, "cell's_moment_μB": 0, "highest_filled_level": {"over_the_film's_valence_edge_eV": 0.94, "share_on_the_guest": 0.05}, "lowest_empty_level": {"over_the_film's_valence_edge_eV": 4.67, "share_on_the_guest": 0.01}, "film's_strain_energy_eV": 6.43, "atoms_within_3.6_Å_of_the_guest_xyz": "O 1.26 -1.06 0.84; O -0.33 1.19 1.60; O -1.45 -1.53 -0.40; C -0.61 0.34 -2.12; O 1.45 1.62 -0.98; Si -0.88 -1.40 -2.11; O -1.91 1.90 -0.28; Si -1.15 2.49 0.98; Si 0.60 1.59 -2.43; Si 1.19 1.14 2.48; Si -2.19 1.11 -1.69; Si 1.70 -2.58 0.69; O 1.98 2.21 1.51; Si -3.07 -1.32 0.02; O 0.39 -3.45 0.28; Si 2.36 2.60 -0.04"}, "highest_top": {"distance_from_the_lowest_site_Å": 4.1, "film's_bonds_changed_since_then": {"made": {"Si–O": 1}}, "neighbours_Å": "Si 3.09", "guest's_Bader_charge_e": 0.48, "cell's_moment_μB": 0, "highest_filled_level": {"over_the_film's_valence_edge_eV": 1.81, "share_on_the_guest": 0.65}, "lowest_empty_level": {"over_the_film's_valence_edge_eV": 4.39, "share_on_the_guest": 0.4}, "film's_strain_energy_eV": 1.8, "atoms_within_3.6_Å_of_the_guest_xyz": "Si -0.61 0.39 -3.01; O -2.01 0.95 -2.46; O 2.95 -1.45 -0.46; O -0.14 -1.09 -3.31; O 0.42 1.60 -3.12; O 3.36 0.63 0.89"}, "hops": [{"top_eV": 1.8, "neighbours_at_the_top_Å": "O 1.95, O 2.03", "next_site_eV": 1.6, "neighbours_there_Å": "O 2.00, O 2.24, O 2.24", "guest_moves_Å": 3.8, "film's_largest_move_Å": 1.0, "lesser_sites_passed": 2}, {"top_eV": 2.11, "neighbours_at_the_top_Å": "Si 2.66", "next_site_eV": 1.02, "neighbours_there_Å": "O 2.16, O 2.20, Si 2.65", "guest_moves_Å": 3.7, "film's_largest_move_Å": 0.4}, {"top_eV": 2.73, "neighbours_at_the_top_Å": "Si 3.09", "next_site_eV": 1.49, "neighbours_there_Å": "none (the nearest is O at 3.56)", "guest_moves_Å": 1.9, "film's_largest_move_Å": 1.7}, {"top_eV": 1.96, "neighbours_at_the_top_Å": "none (the nearest is O at 2.79)", "next_site_eV": 1.49, "neighbours_there_Å": "none (the nearest is O at 3.56)", "guest_moves_Å": 11.6, "film's_largest_move_Å": 0.0, "lesser_sites_passed": 2}], "film's_bonds_changed_at_the_end": {"made": {"Si–C": 1, "Si–O": 1}}, "lasting_change_in_the_film_eV": 0.0}}, "cell 3": {"search": "5 paths that a learned potential proposed, 862 pulls (142 of them drawing together atoms of the film that had lost a bond) and 13 bands met 187 sites and 60 converged saddles, in 20,967 force calls, of which the last 7,251 gained little or nothing.", "barrier_eV": {"r²SCAN": 3.0, "r²SCAN+rVV10": 3.04, "PBEsol": 2.89, "HSE06": 3.04, "DD-PBE0": 3.22}, "r²SCAN": {"lowest_site": {"film's_bonds_changed": {"broken": {"Si–C": 2}}, "neighbours_Å": "O 2.04, O 2.10, C 2.19, C 2.24", "guest's_Bader_charge_e": 1.72, "cell's_moment_μB": 0, "highest_filled_level": {"over_the_film's_valence_edge_eV": 1.04, "share_on_the_guest": 0.06}, "lowest_empty_level": {"over_the_film's_valence_edge_eV": 4.55, "share_on_the_guest": 0.0}, "film's_strain_energy_eV": 3.65, "atoms_within_3.6_Å_of_the_guest_xyz": "O 1.69 -0.64 0.96; O -0.63 -1.97 0.35; C 0.26 2.17 0.21; C -2.21 0.01 -0.41; Si -2.29 -1.66 0.18; Si -0.19 2.07 1.97; O 0.61 0.84 2.73; Si -2.17 0.53 -2.14; O -1.75 1.54 2.06; Si 2.24 -2.11 0.47; O -1.18 1.85 -2.24; Si -1.01 2.84 -0.92; Si -2.78 1.30 0.78; O 1.85 -2.37 -1.07; Si 2.00 0.02 2.56; Si 1.88 2.92 0.08; O -1.52 -0.68 -3.14; Si -0.14 -3.51 0.72"}, "highest_top": {"distance_from_the_lowest_site_Å": 9.7, "film's_bonds_changed_since_then": {"broken": {"Si–O": 2}, "made": {"Si–O": 3}}, "neighbours_Å": "O 1.92, O 1.95", "guest's_Bader_charge_e": 1.8, "cell's_moment_μB": 0, "lowest_empty_level": {"over_the_film's_valence_edge_eV": 3.43, "share_on_the_guest": 0.62}, "film's_strain_energy_eV": 4.54, "atoms_within_3.6_Å_of_the_guest_xyz": "O 0.50 1.58 -0.97; O -0.70 -1.45 -1.10; O -1.95 1.24 -1.58; Si -0.51 1.44 -2.39; O 2.82 0.97 -0.29; Si 0.06 -1.51 -2.84; Si 2.11 2.20 -1.12; Si -2.29 -2.06 -1.15; O -2.38 -1.02 2.23; C -0.12 0.11 -3.46; O 1.63 -1.80 -2.48"}, "hops": [{"top_eV": 1.25, "neighbours_at_the_top_Å": "O 2.05, O 2.10, C 2.20, C 2.25", "next_site_eV": 0.56, "neighbours_there_Å": "O 2.09, O 2.10, C 2.23, C 2.31", "guest_moves_Å": 0.2, "film's_largest_move_Å": 4.5, "lesser_sites_passed": 1}, {"top_eV": 2.19, "neighbours_at_the_top_Å": "O 1.92, O 1.95, O 2.07, O 2.12, O 2.53", "next_site_eV": 1.75, "neighbours_there_Å": "O 1.95, O 2.03, O 2.08, O 2.11, O 2.21", "guest_moves_Å": 3.4, "film's_largest_move_Å": 1.0, "lesser_sites_passed": 1}, {"top_eV": 2.66, "neighbours_at_the_top_Å": "O 1.89, O 1.97, O 2.07, O 2.08, O 2.57", "next_site_eV": 1.96, "neighbours_there_Å": "O 1.87, O 2.10, O 2.11, O 2.20, O 2.61", "guest_moves_Å": 3.6, "film's_largest_move_Å": 1.7, "lesser_sites_passed": 1}, {"top_eV": 2.85, "neighbours_at_the_top_Å": "O 1.95, O 2.00, O 2.03, O 2.13, O 2.65", "next_site_eV": 1.44, "neighbours_there_Å": "O 1.85, O 2.00, O 2.06, O 2.11", "guest_moves_Å": 1.4, "film's_largest_move_Å": 2.0, "lesser_sites_passed": 1}, {"top_eV": 2.86, "neighbours_at_the_top_Å": "O 2.00, O 2.09, O 2.17, O 2.67", "next_site_eV": 2.65, "neighbours_there_Å": "O 2.04, O 2.04, O 2.05", "guest_moves_Å": 3.3, "film's_largest_move_Å": 0.5}, {"top_eV": 3.0, "neighbours_at_the_top_Å": "O 1.92, O 1.95", "next_site_eV": 0.35, "neighbours_there_Å": "O 2.07, O 2.12, C 2.21, C 2.23", "guest_moves_Å": 4.4, "film's_largest_move_Å": 0.3}], "film's_bonds_changed_at_the_end": {"broken": {"Si–O": 2}, "made": {"Si–O": 3}}, "lasting_change_in_the_film_eV": -0.34}}}, "doubts": ["Some of these results are doubtful; see the notes after them."], "notes_on_the_results": {"doubts": ["In the single step over the highest top in cell 1, one of the film's atoms moves 1.4 Å, and the guest only 0.1 Å. That may be what frees the guest, or a lower chain may avoid it.", "At the highest top in cell 3, in r²SCAN, r²SCAN+rVV10 and PBEsol, an electron lies in the film, away from the guest."]}, "run_times": ["further relaxations at one charge, in r²SCAN at the searches' cutoff, in our DFT code, 3 runs (117 atoms): 1,421 to 1,745 s each on 8 vCPUs (AMD EPYC 9755, Intel Xeon).", "a stretch of the search for hops, in r²SCAN at the searches' cutoff, in our DFT code, 13 runs (117 atoms): 690 to 7,703 s each on 16 vCPUs (AMD EPYC, AMD EPYC 9755, Intel Xeon).", "searches for saddles and their ends with a learned potential, and not DFT, 6 runs (117 atoms): 519 to 757 s each on one shared H100.", "saddles from proposed paths, in r²SCAN at the searches' cutoff, in our DFT code, 3 runs (117 atoms): 893 to 2,099 s each on 8 vCPUs (AMD EPYC).", "single points in r²SCAN, with the search for lower states, in our DFT code, 10 runs (116 to 117 atoms): 207 to 1,398 s each on 8 vCPUs (AMD EPYC, AMD EPYC 9755, Intel Xeon).", "single points in r²SCAN, then r²SCAN+rVV10, then PBEsol, with the search for lower states, in our DFT code, 8 runs (117 atoms): 71 to 169 s each on 8 vCPUs (AMD EPYC, AMD EPYC 9755, Intel Xeon).", "single points in HSE06, then DD-PBE0, with the search for lower states, in our DFT code, 8 runs (117 atoms): 15 to 28 s each on one H100.", "relaxations of the film with the guest taken out, in r²SCAN at the searches' cutoff, in our DFT code, 3 runs (116 atoms): 179 to 525 s each on 4 vCPUs (AMD EPYC, AMD EPYC 9755, Intel Xeon).", "bands that could complete a lower chain, in r²SCAN at the searches' cutoff, in our DFT code (117 atoms): 45 s on one H100."]}